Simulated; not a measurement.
{"formula": "Ca2EuCu2O4Cl2", "space_group": "I4/mmm", "property": "magnetic ground state among collinear orders", "method": {"name": "r²SCAN", "program": "dft", "known_error": "On compounds whose moments are Eu's in our tests, it told rightly whether a magnet has a net moment or is an antiferromagnet in 40 of 65, gave a net moment to 25 of the 51 antiferromagnets, and gave moments to all 6 that have no magnetic order. Its competing phases and elements may have used any of our builds. Put on one zero, their energies agreed within 0.13 meV per atom in nine of ten, but about one magnetic run in fifty ended in another state."}, "notes": ["The moments are spins alone, and a site's is that within a sphere whose radius is about 0.4 of its atom's shortest bond.", "Without a U, r²SCAN can turn an insulating oxide or halide with moments into a metal.", "r²SCAN can choose the wrong magnetic order in a metal."], "caution": "Some of these results are doubtful; see the notes after them.", "values": {"magnetic_order": "antiferromagnetic", "kind_of_order_is_decided_in_this_method": true, "net_moment_μB_per_formula_unit": 0.0, "site_moments_μB": {"Eu": [6.37, -6.37], "Cu": [0.24, -0.24]}, "list_of_orders": [{"order": "the ground state's order (spins opposed in all of the Eu–Eu pairs at 3.90 Å and half at 11.02 Å)", "energy_meV_per_magnetic_atom": -13.3}, {"order": "parallel spins", "energy_meV_per_magnetic_atom": 0}, {"order": "spins opposed in none of the Eu–Eu pairs at 3.90 Å and all at 11.02 Å", "energy_meV_per_magnetic_atom": 0.0}, {"order": "spins opposed in half of the Eu–Eu pairs at 3.90 Å and half at 11.02 Å", "energy_meV_per_magnetic_atom": 0.8}]}, "structure": {"cell": {"a": 3.899, "c": 21.338}, "sites": [["Ca", "4e", 0, 0, 0.1492], ["Eu", "2a", 0, 0, 0], ["Cu", "4e", 0, 0, 0.4271], ["O", "8g", 0, 0.5, 0.0758], ["Cl", "4e", 0, 0, 0.2972]], "relaxed_in": "r²SCAN", "starting_structure": "a calculated one from the Open Quantum Materials Database"}, "ground_state": {"method": "r²SCAN", "program": "dft", "energy_above_hull_meV_per_atom": 28}, "notes_on_the_results": {"notes": ["By their coarse meshes of k-points, the list's energies can be several meV off.", "r²SCAN puts Eu's filled 4f levels too high, which narrows the gap of a compound of divalent Eu or closes it, and its volume can be 5% too small. It also binds trivalent Eu too weakly, by about 0.6 eV for each Eu atom beyond its usual error, in our test against measurement. r²SCAN binds monovalent Cu in oxides too weakly against divalent Cu and the metal, by about 0.1 eV for each Cu atom in our test against measurement. So it makes Cu₂O unstable against CuO and Cu, though the real one is stable. r²SCAN binds monovalent Cu in halides too weakly against divalent Cu and the metal, by 0.3 to 0.5 eV for each Cu atom in our tests against measurement. So it makes the real CuCl, CuBr and CuI unstable, and halides with less Cu too stable.", "Its Eu has a moment of about 6 μB, which marks it as trivalent, or nearly so. The real trivalent ion has no moment in its ground state, since its orbital moment, which is left out here, cancels its spin. r²SCAN also puts its one empty majority-spin 4f level at or just above the Fermi level, which closes any real gap or makes it far too narrow.", "Spins are opposed in all of the Eu–Eu pairs at 3.90 Å and in none at 5.51 Å. The spins form alternating (110) layers, 2.8 Å apart.", "This is the lowest state found from 13 collinear starts. The list's distances and energies, per Eu, are from rougher runs with fewer k-points, on the structure relaxed from parallel spins. With the full k-points, and relaxed only where that promised a gain, this state lies 18.2 meV per Eu below parallel spins. Relaxing this order promised next to no gain, so its structure is the one to which the parallel start relaxed."]}}